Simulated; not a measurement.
{"series": "surface segregation, as the crystal changes (dopant: As; its sublattice: anion sites; face: (000-1)-2×2 with metal adatoms; cover: none)", "what_changes": "the crystal", "about": "These values are gathered from the members' own records, and the series may have further members that aren't given here. A pair of members is compared in the methods that have both. The methods disagree on it if two put it in opposite orders, each by more than any stated margin, and it's otherwise too close to tell if one is within that margin. Signs are counted likewise. A percentage is null where the mean size is within the margin. Agreement between methods doesn't show that they're right.", "quantities": [{"quantity": "the segregation energy from a deep layer to the lowest site in the outermost layer of the atoms that it replaces, with any cover left in place, in eV", "methods_and_checks": ["Plane-wave PAW DFT on slabs in the DFT code, with no zero-point terms. The structures were relaxed with r²SCAN+rVV10, and any other method is a single point on those. This sort of step missed our check against measurements. Against 6 measured segregation enthalpies on Si(001) and Ge(001), r²SCAN+rVV10 was off by 0.29 eV on average (53% of their mean size), and too low in 4. On the same structures the error was 0.30 eV (53%) in HSE06-D3(BJ), 0.26 eV (47%) in rev-vdW-DF2, 0.28 eV (51%) in RPBE. Of 9 differences over 0.3 eV between those cases, r²SCAN+rVV10 had the right sign in 8, and was off by 0.39 eV (72%) on average. The references are all one laboratory's, from growth that may not have reached equilibrium, and no compound was checked. RPBE has no dispersion term, so can put a state that dispersion binds, as it does a large adsorbed molecule, far too high. The methods' agreement is therefore also counted without it. "], "members": [{"member": "AlN", "r²SCAN+rVV10": -3.45, "HSE06-D3(BJ)": -3.31, "rev-vdW-DF2": -3.26, "RPBE": -3.36}, {"member": "GaN", "r²SCAN+rVV10": -2.54, "HSE06-D3(BJ)": -2.47, "rev-vdW-DF2": -2.43, "RPBE": -2.51}], "agreement": {"margin": 0.03, "all methods but RPBE": {"on_each_member's_sign": {"agree": 2, "disagree": 0}, "on_each_pair's_order": {"agree": 1, "disagree": 0}}, "all methods": {"on_each_member's_sign": {"agree": 2, "disagree": 0}, "on_each_pair's_order": {"agree": 1, "disagree": 0}}, "HSE06-D3(BJ) against r²SCAN+rVV10": {"on_each_member's_sign": {"agree": 2, "disagree": 0}, "on_each_pair's_order": {"agree": 1, "disagree": 0}, "mean_difference": 0.105, "mean_absolute_difference_as_percent_of_the_mean_size": 3.5, "mean_absolute_difference_in_changes_between_members_as_percent_of_their_mean_size": 7.7}, "rev-vdW-DF2 against r²SCAN+rVV10": {"on_each_member's_sign": {"agree": 2, "disagree": 0}, "on_each_pair's_order": {"agree": 1, "disagree": 0}, "mean_difference": 0.15, "mean_absolute_difference_as_percent_of_the_mean_size": 5.0, "mean_absolute_difference_in_changes_between_members_as_percent_of_their_mean_size": 8.8}, "RPBE against r²SCAN+rVV10": {"on_each_member's_sign": {"agree": 2, "disagree": 0}, "on_each_pair's_order": {"agree": 1, "disagree": 0}, "mean_difference": 0.06, "mean_absolute_difference_as_percent_of_the_mean_size": 2.0, "mean_absolute_difference_in_changes_between_members_as_percent_of_their_mean_size": 6.6}}}, {"quantity": "the segregation energy from a deep layer to the lowest site in the second outermost layer of the atoms that it replaces, with any cover left in place, in eV", "methods_and_checks": ["Plane-wave PAW DFT on slabs in the DFT code, with no zero-point terms. The structures were relaxed with r²SCAN+rVV10, and any other method is a single point on those. This sort of step missed our check against measurements. Against 6 measured segregation enthalpies on Si(001) and Ge(001), r²SCAN+rVV10 was off by 0.29 eV on average (53% of their mean size), and too low in 4. On the same structures the error was 0.30 eV (53%) in HSE06-D3(BJ), 0.26 eV (47%) in rev-vdW-DF2, 0.28 eV (51%) in RPBE. Of 9 differences over 0.3 eV between those cases, r²SCAN+rVV10 had the right sign in 8, and was off by 0.39 eV (72%) on average. The references are all one laboratory's, from growth that may not have reached equilibrium, and no compound was checked. RPBE has no dispersion term, so can put a state that dispersion binds, as it does a large adsorbed molecule, far too high. The methods' agreement is therefore also counted without it. "], "members": [{"member": "AlN", "r²SCAN+rVV10": -1.85, "HSE06-D3(BJ)": -1.83, "rev-vdW-DF2": -1.83, "RPBE": -1.86}, {"member": "GaN", "r²SCAN+rVV10": -1.61, "HSE06-D3(BJ)": -1.65, "rev-vdW-DF2": -1.61, "RPBE": -1.64}], "agreement": {"margin": 0.03, "all methods but RPBE": {"on_each_member's_sign": {"agree": 2, "disagree": 0}, "on_each_pair's_order": {"agree": 1, "disagree": 0}}, "all methods": {"on_each_member's_sign": {"agree": 2, "disagree": 0}, "on_each_pair's_order": {"agree": 1, "disagree": 0}}, "HSE06-D3(BJ) against r²SCAN+rVV10": {"on_each_member's_sign": {"agree": 2, "disagree": 0}, "on_each_pair's_order": {"agree": 1, "disagree": 0}, "mean_difference": -0.01, "mean_absolute_difference_as_percent_of_the_mean_size": 1.7, "mean_absolute_difference_in_changes_between_members_as_percent_of_their_mean_size": 25.0}, "rev-vdW-DF2 against r²SCAN+rVV10": {"on_each_member's_sign": {"agree": 2, "disagree": 0}, "on_each_pair's_order": {"agree": 1, "disagree": 0}, "mean_difference": 0.01, "mean_absolute_difference_as_percent_of_the_mean_size": 0.6, "mean_absolute_difference_in_changes_between_members_as_percent_of_their_mean_size": 8.3}, "RPBE against r²SCAN+rVV10": {"on_each_member's_sign": {"agree": 2, "disagree": 0}, "on_each_pair's_order": {"agree": 1, "disagree": 0}, "mean_difference": -0.02, "mean_absolute_difference_as_percent_of_the_mean_size": 1.2, "mean_absolute_difference_in_changes_between_members_as_percent_of_their_mean_size": 8.3}}}]}